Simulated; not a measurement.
{"formula": "Ca6AgIn2", "space_group": "P4_2/mnm", "property": "orbital make-up of the electronic states", "method": {"name": "r²SCAN, with Löwdin's projections of the states", "program": "our DFT code", "known_error": "In our tests on 61 crystals, our DFT code and VASP agreed within 0.05 eV on a centre and 1 point on a share nine times in ten, but another choice of orbitals often changes a share by 10 to 60% of itself, and typically moves a centre by 0.1 eV, or by 0.3 for an early metal's d and 0.7 for a metal's p."}, "notes": ["Our DFT code projects the states on free atoms' orbitals, made orthogonal by Löwdin's method, and our own script averages over energy, so counts and shares are approximate.", "A shell's centre is the mean energy of the middle 80% of its filled states, over all its element's atoms, and its marks are the means around their 10% and 90% points. Its count includes its share of the bonds, so a formally empty shell has one too.", "Energies are from the Fermi level, and states are counted down to −12 eV, or −17 for In 5s and In 5p. A shell may have gaps between its marks, so its centre is a mean and needn't be a level. Weight in a distant band can pull a mark far out, and the centre too.", "Densities of states are of both spins, and are converged to about 5%, except beside narrow peaks and in dips. Those at the Fermi level are averaged over about 0.1 eV, so beside a steep edge they take in its tail.", "The rest of the states lies in shells that aren't named, such as most elements' outer s, or in no orbital, as between the atoms. Most metals' empty p shells aren't projected on, so their neighbours' counts and shares take in part of that weight.", "The empty d shell of Ca is projected on for the shares, and not for the counts.", "The d shell of Ca is wide enough to take in part of the neighbours' states, so its weight at the Fermi level can be too high.", "These states are calculated without spin–orbit coupling, which would split In 5p."], "values": {"filled_shells": {"Ag 4d": {"electrons_per_atom": 9.9, "centre_eV": -5.2, "lower_mark_eV": -5.4, "upper_mark_eV": -5.0}, "In 5s": {"electrons_per_atom": 1.6, "centre_eV": -5.31, "lower_mark_eV": -6.0, "upper_mark_eV": -2.7}, "In 5p": {"electrons_per_atom": 3.8, "centre_eV": -1.26, "lower_mark_eV": -2.8, "upper_mark_eV": -0.5}}, "states_at_the_fermi_level_per_eV_per_atom": 0.32, "mean_states_per_eV_per_atom_in_ranges_from_the_fermi_level": {"−1.5 to 0 eV": 0.63, "−0.3 to 0 eV": 0.35, "0 to 0.3 eV": 0.46, "0 to 1.5 eV": 0.86}, "shares_at_the_fermi_level_percent": {"Ca 3d": 56, "In 5p": 17, "In 5s": 1, "the rest": 26}, "states_at_the_fermi_level_per_eV_per_atom_of_its_element": {"Ca 3d": 0.27, "Ag 4d": 0.012, "In 5s": 0.015, "In 5p": 0.25}}, "structure": {"cell": {"a": 10.251, "c": 5.387}, "sites": [["Ca", "4f", 0.3823, 0.3823, 0], ["Ca", "8i", 0.0343, 0.3015, 0], ["Ag", "2a", 0, 0, 0], ["In", "4g", 0.2876, 0.7124, 0]], "relaxed_in": "r²SCAN", "starting_structure": "a calculated one from the Alexandria database"}, "ground_state": {"method": "r²SCAN", "program": "our DFT code", "energy_above_hull_meV_per_atom": 15, "magnetic_order": "none"}, "notes_on_the_results": {"notes": ["Within 1.5 eV of the Fermi level the density of states, per eV and atom and averaged over about 0.1 eV, is highest (1.55) at the upper end of that range. Within 1.5 eV of the Fermi level it is lowest (0.32) at the Fermi level."]}, "run_times": {"this_property": ["Our DFT code, r²SCAN single point with density of states, 2 runs (18 atoms, 112 k-points, 588-point k-mesh for the density of states): 41 to 48 s each on 16 vCPUs (AMD EPYC).", "Of these, the runs added for the analysis of the shells (methods run: r²SCAN) used 11 vCPU-minutes.", "Of these, the runs added for the analysis of the Fermi level (methods run: r²SCAN) used 13 vCPU-minutes.", "A calculation may also rest on runs that weren't added for it."]}}